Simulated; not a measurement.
{"formula": "Pd3PtIn2Te6", "space_group": "P-3m1", "property": "Bader charges", "method": {"name": "r²SCAN+rVV10, with Bader's analysis of the density", "program": "our DFT code", "known_error": "In our tests on over 100 crystals, our DFT code's and VASP's mean charges of an element differed by 0.01 e in the median, and by about 0.3 e at most, in perchlorates, where our DFT code's match a calculation with all the electrons."}, "notes": ["A Bader charge is not an oxidation state: in a salt it's usually smaller, and in an alloy it also counts how the atoms share the space.", "Our own script averages the atoms' charges, and gives any maximum of the density on a bond between two like atoms of a non-metal or metalloid to those atoms.", "Electrons between the atoms, as in an electride, count as an atom's unless the density has a maximum there.", "The values leave out spin–orbit coupling."], "values": {"mean_charges_e": {"Pd": -0.35, "Pt": -0.41, "In": 0.62, "Te": 0.03}, "mean_basin_volumes_Å3": {"Pd": 19.7, "Pt": 21.1, "In": 23.1, "Te": 28.4}}, "structure": {"cell": {"a": 7.987, "c": 5.372}, "sites": [["Pd", "3e", 0.5, 0, 0], ["Pt", "1a", 0, 0, 0], ["In", "2d", "1/3", "2/3", 0.2999], ["Te", "6i", 0.1697, 0.8303, 0.7478]], "relaxed_in": "r²SCAN+rVV10", "starting_structure": "a calculated one from the Open Quantum Materials Database"}, "ground_state": {"method": "r²SCAN+rVV10", "program": "our DFT code", "energy_above_hull_meV_per_atom": 17, "magnetic_order": "none"}, "run_times": {"this_property": ["Our DFT code, r²SCAN+rVV10 single point with Bader charges (12 atoms, 432 k-points): 21 s on 16 vCPUs (AMD EPYC)."]}}